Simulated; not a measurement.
{"property": "binding energies and charge levels of a defect pair", "host": "β-Ga₂O₃", "formula": "Ga2O3", "space_group": "C2/m", "defect": "F on a site of O next to N on a site of O", "symbol": "F_O–N_O", "method": "The defects' values and the gaps are calculated by DFT, and not measured. The main ones are the hybrid HSE06's, with PBE0's and r²SCAN's beside them where those were obtained. The program is the DFT code, a plane-wave PAW code, at 420 eV, with one mean-value k-point in each supercell. In every functional the cell is held at r²SCAN's lattice, and the host's sites and the distances between them are r²SCAN's. At each charge r²SCAN relaxed many starts in the small cell (sites, bonds made or broken, spins and random moves), and the best of those in the main cell. HSE06 then relaxed the best few at the charges that might be stable, with further starts where a carrier might settle on one atom. PBE0, whose gap is wider, relaxed HSE06's lowest states again. Charged cells have Kumagai and Oba's correction (Phys. Rev. B 89, 195205), by our own code, with the static permittivity. Band edges are the perfect crystal's in the same functional, a hybrid's from a coarse mesh plus r²SCAN's change to a fine one, and they aren't shifted to the measured gap. As a check of the size, r²SCAN's lowest structures were relaxed again in the large cell. There is no spin–orbit coupling, dispersion term or vibrational energy. Each run's spin is collinear and fixed. Open shells with no net spin were tried only on dangling bonds in a covalent crystal, or where some moments had turned over by themselves. Holes on separate anions were mostly tried only with parallel spins, so their net spin is undecided.", "known_error": "Against 60 measured levels of pairs, most of them in Si and none a deep one in an oxide, this method's HSE06 missed by 0.09 eV on average and by at most 0.42, so close levels or spins may be in the wrong order, and 14 of the 60 came out metastable or at or beyond a band's edge. Against 18 measured binding energies HSE06 missed by 0.21 eV on average and by at most 0.74, nearly always binding too strongly. Other functionals' values weren't checked against measurements. Levels in wide-gap oxides and nitrides are probably less sure, since they move with the share of exact exchange. The large cell moved about 95% of r²SCAN's levels and bindings by 0.09 eV or less, though it tends to move a layered host's further. Searching 61 defects again, with three times the random moves, found a lower state in HSE06 for 5 of them, by 0.2 to 0.5 eV, and at 7 of 183 stable charges.", "definitions": "The two parts are nearest neighbours of their kinds of site, and an interstitial lies beside its partner or on an atom beside it. A binding energy is the separate parts' energy less the pair's, so it's positive where they attract. At a fixed charge the parts share it in the cheapest way that their counted states allow, which may leave a hole (h⁺) or an electron (e⁻) to the crystal. At a given Fermi level each has its own stable charge, and electrons come and go at that level. A neutral defect is the lowest of its neutral state and its charged ones with their carriers given to the crystal, at the band's edge or self-trapped. Each charge has the lowest sites, shape and spin that were found for it, so a level may join states on unlike sites. Levels are thermodynamic. Stable charges, structures and unlabelled values are HSE06's. A level at or just beyond an edge is of a localised state, and may lie inside the real gap, above all where HSE06's is too narrow. Another functional's values are for the same charges, from its own valence band, and may lie outside its own gap. They're left out where no such state was obtained in it, or its lowest isn't counted. A state isn't counted if a carrier has over 30% of its weight spread on the far half of the atoms, so shallow, hydrogen-like levels are missing, and such a donor or acceptor shows as charged across the gap. Nor is one in which the host breaks down at an extreme charge, by joining its anions with more holes than the parts bring or by further atoms leaving their sites, though most that have a milder charge's shape do count, as do most pairs with v_O at +2. Such states weren't searched in full. A state's energy is its cell's less the perfect cell's, with its electrons exchanged at the valence band's top and no reservoir for its atoms. Its nearest atoms are in Å from its middle. An atom's moment is the spin in its share of the cell, which can be a neighbour's dangling bond's. A small v is a vacancy.", "notes_with_values_in_HSE06_unless_they_name_another_method": ["Some of these results are doubtful; see the notes after them."], "band_gap_eV": {"HSE06": 4.18, "PBE0": 4.9, "r2SCAN": 3.03}, "binding_energies": {"at_fixed_charge": [{"reaction": "F_O(+1) + N_O(+3) → F_O–N_O(+4)", "binding_eV": {"HSE06": -1.15, "PBE0": -1.14, "r2SCAN": -1.15, "r2SCAN_in_the_large_cell": -1.04}}, {"reaction": "F_O(+1) + N_O(+1) → F_O–N_O(+2)", "binding_eV": {"HSE06": -0.35, "PBE0": -0.35, "r2SCAN": -0.35, "r2SCAN_in_the_large_cell": -0.35}}, {"reaction": "F_O(+1) + N_O(0) → F_O–N_O(+1)", "binding_eV": {"HSE06": 0.06, "PBE0": 0.06, "r2SCAN": 0.06, "r2SCAN_in_the_large_cell": 0.06}}, {"reaction": "F_O(+1) + N_O(-1) → F_O–N_O(0)", "binding_eV": {"HSE06": 0.73, "PBE0": 0.73, "r2SCAN": 0.72, "r2SCAN_in_the_large_cell": 0.71}}], "by_fermi_level_in_HSE06": [{"fermi_level": "the host's own trapped hole's", "reaction": "F_O(+1) + N_O(+4) + e⁻ → F_O–N_O(+4)", "doubt": "Undecided, since in HSE06 it would move by +0.4 eV with the rearranged states that aren't counted.", "binding_eV": {"HSE06": -1.98}}, {"fermi_level": "mid-gap", "reaction": "F_O(+1) + N_O(0) + e⁻ → F_O–N_O(0)", "binding_eV": {"HSE06": 0.34}}, {"fermi_level": "the conduction band's bottom", "reaction": "F_O(+1) + N_O(-1) → F_O–N_O(0)", "binding_eV": {"HSE06": 0.73}}], "between_neutral_defects_in_HSE06": {"binding_eV": {"HSE06": 2.44}, "with_their_carriers_in_the_crystal": ["F_O(+1)"]}, "further_apart_in_r2SCAN": {"charge": 0, "about": "Some pairings beyond nearest neighbours, on the nearest pair's kinds of site, each relaxed once at its spin, with no search. A negative energy means that it's bound more strongly.", "pairings": [{"sites_apart_Å": 4.01, "energy_above_the_nearest_pair_eV": {"r2SCAN": 0.28}}, {"sites_apart_Å": 4.41, "energy_above_the_nearest_pair_eV": {"r2SCAN": 0.43}}]}}, "stable_charges_in_HSE06": [4, 2, 1, 0], "charge_transition_levels": [{"transition": "(+4/+2)", "above_valence_band_eV": {"HSE06": 0.65, "PBE0": 1.04, "r2SCAN": -0.29, "r2SCAN_in_the_large_cell": -0.23}, "below_conduction_band_in_HSE06_eV": 3.53}, {"transition": "(+2/+1)", "above_valence_band_eV": {"HSE06": 1.2, "PBE0": 1.57, "r2SCAN": 0.14, "r2SCAN_in_the_large_cell": 0.15}, "below_conduction_band_in_HSE06_eV": 2.99}, {"transition": "(+1/0)", "above_valence_band_eV": {"HSE06": 1.81, "PBE0": 2.2, "r2SCAN": 1.06, "r2SCAN_in_the_large_cell": 1.07}, "below_conduction_band_in_HSE06_eV": 2.38}], "levels_of_metastable_charges_between": [{"transition": "(+4/+3)", "above_valence_band_eV": {"HSE06": 1.01, "r2SCAN": 0.08}, "below_conduction_band_in_HSE06_eV": 3.18}, {"transition": "(+3/+2)", "above_valence_band_eV": {"HSE06": 0.29, "r2SCAN": -0.65}, "below_conduction_band_in_HSE06_eV": 3.89}], "parts_alone": {"F_O": {"stable_charges_in_HSE06": [1], "charge_transition_levels": []}, "N_O": {"stable_charges_in_HSE06": [4, 2, 1, 0, -1], "charge_transition_levels": [{"transition": "(+4/+2)", "above_valence_band_eV": {"HSE06": 0.97, "PBE0": 1.35, "r2SCAN": 0.0, "r2SCAN_in_the_large_cell": 0.0}, "below_conduction_band_in_HSE06_eV": 3.21}, {"transition": "(+2/+1)", "above_valence_band_eV": {"HSE06": 1.22, "PBE0": 1.61, "r2SCAN": 0.31, "r2SCAN_in_the_large_cell": 0.31}, "below_conduction_band_in_HSE06_eV": 2.96}, {"transition": "(+1/0)", "above_valence_band_eV": {"HSE06": 1.61, "PBE0": 1.99, "r2SCAN": 0.55, "r2SCAN_in_the_large_cell": 0.57}, "below_conduction_band_in_HSE06_eV": 2.58}, {"transition": "(0/-1)", "above_valence_band_eV": {"HSE06": 2.48, "PBE0": 2.87, "r2SCAN": 1.72, "r2SCAN_in_the_large_cell": 1.73}, "below_conduction_band_in_HSE06_eV": 1.71}], "levels_of_metastable_charges_between": [{"transition": "(+4/+3)", "above_valence_band_eV": {"HSE06": 1.07, "PBE0": 1.46, "r2SCAN": 0.09, "r2SCAN_in_the_large_cell": 0.08}, "below_conduction_band_in_HSE06_eV": 3.11}, {"transition": "(+3/+2)", "above_valence_band_eV": {"HSE06": 0.87, "PBE0": 1.25, "r2SCAN": -0.08, "r2SCAN_in_the_large_cell": -0.08}, "below_conduction_band_in_HSE06_eV": 3.31}]}}, "states": [{"method": "HSE06", "charge": 4, "stable_for_fermi_levels_eV": [0.0, 0.65], "net_spin_μB": 2, "structure": "One F lies 0.30 Å from a 3-fold site of O, with 2 Ga at 1.88 to 2.01 Å. One N lies between the sites, with 1 O at 1.25 Å and 1 Ga at 2.05 Å. A 4-fold site of O is empty, 3.09 Å from the F and 1.77 Å from the N. Those two atoms are 2.51 Å apart. Of the host's other atoms, these have drawn together: Ga–O from 3.30 to 2.05 Å and Ga–Ga from 3.62 to 2.78 Å. Of the host's other atoms, these have drawn apart: Ga–O from 1.94 to 2.73 Å. Its largest moments, in μB, are 1.30 on N and 0.47 on O.", "energy_eV": {"HSE06": -61.412}, "of_which_Kumagai_Oba_correction_eV": 2.192, "nearest_atoms": ["F -0.70 1.38 -0.89", "N -0.14 -0.98 -0.24", "O -0.51 -1.98 -0.88", "Ga -1.21 1.17 -2.69", "Ga -1.08 2.79 0.49", "Ga -1.62 -0.41 1.05", "Ga 0.68 1.29 2.66", "Ga 0.68 -2.11 2.69", "O 0.38 -0.40 3.54", "O -1.24 -2.00 1.94", "O -1.20 1.15 1.89", "Ga 3.01 -0.41 -0.71"]}, {"method": "HSE06", "charge": 3, "stable_for_fermi_levels_eV": null, "net_spin_μB": 1, "structure": "One F lies on a 3-fold site of O, with 2 Ga at 1.90 to 2.04 Å. One N lies between the sites, with 1 O at 1.36 Å and 2 Ga at 1.93 to 2.06 Å. A 4-fold site of O is empty, 3.06 Å from the F and 1.43 Å from the N. Those two atoms are 2.56 Å apart. Its largest moments, in μB, are 0.75 on N and 0.15 on O.", "energy_eV": {"HSE06": -60.404}, "of_which_Kumagai_Oba_correction_eV": 1.312}, {"method": "HSE06", "charge": 2, "stable_for_fermi_levels_eV": [0.65, 1.2], "net_spin_μB": 0, "structure": "One F lies on a 3-fold site of O, with 3 Ga at 1.94 to 2.20 Å. One N lies 0.60 Å from a 3-fold site of O, with 1 O at 1.51 Å and 3 Ga at 1.97 to 2.01 Å. Those two atoms are 3.11 Å apart.", "energy_eV": {"HSE06": -60.114}, "of_which_Kumagai_Oba_correction_eV": 0.586, "nearest_atoms": ["F 1.14 0.75 -0.76", "N -1.14 -0.75 0.76", "O -1.45 -0.74 2.24", "Ga 0.66 0.78 -2.63", "Ga -2.07 0.79 -0.04", "Ga -2.07 -2.29 -0.05", "Ga 0.87 -0.85 0.65", "Ga 0.81 2.43 0.62", "O 0.74 0.83 1.86"], "next_state_found": {"method": "HSE06", "higher_by_eV": {"HSE06": 0.22}, "net_spin_μB": 0, "structure": "One F lies on a 4-fold site of O, with 4 Ga at 1.95 to 2.33 Å. One N lies 0.60 Å from a 3-fold site of O, with 1 O at 1.51 Å and 3 Ga at 1.93 to 2.07 Å. Those two atoms are 2.73 Å apart."}}, {"method": "HSE06", "charge": 1, "stable_for_fermi_levels_eV": [1.2, 1.81], "net_spin_μB": 1, "structure": "One F lies on a 3-fold site of O, with 3 Ga at 1.92 to 2.24 Å. One N lies on a 3-fold site of O, with 3 Ga at 1.89 to 1.93 Å. Those two atoms are 2.89 Å apart. Its largest moments, in μB, are 0.88 on N.", "energy_eV": {"HSE06": -58.918}, "of_which_Kumagai_Oba_correction_eV": 0.15, "nearest_atoms": ["F 1.12 0.78 -0.48", "N -1.12 -0.78 0.48", "Ga -2.17 0.76 0.19", "Ga -2.17 -2.34 0.19", "Ga 0.57 0.74 -2.31", "Ga 0.74 -0.91 0.95", "Ga 0.70 2.37 0.94", "O -1.71 -0.78 3.11", "O 0.58 0.76 2.17"], "next_state_found": {"method": "HSE06", "higher_by_eV": {"HSE06": 0.05}, "net_spin_μB": 1, "structure": "One F lies on a 3-fold site of O, with 3 Ga at 1.93 to 2.21 Å. One N lies on a 3-fold site of O, with 3 Ga at 1.85 to 1.97 Å. Those two atoms are 2.92 Å apart. Its largest moments, in μB, are 0.88 on N."}}, {"method": "HSE06", "charge": 0, "stable_for_fermi_levels_eV": [1.81, 4.18], "net_spin_μB": 0, "structure": "One F lies on a 3-fold site of O, with 3 Ga at 1.87 to 2.27 Å. One N lies on a 4-fold site of O, with 4 Ga at 1.88 to 1.96 Å. Those two atoms are 2.73 Å apart.", "energy_eV": {"HSE06": -57.112}, "of_which_Kumagai_Oba_correction_eV": 0, "nearest_atoms": ["F 0.28 0.00 -1.34", "N -0.28 0.00 1.34", "Ga -0.32 0.00 -3.11", "Ga -1.60 0.00 2.67", "Ga -0.20 1.58 0.21", "Ga -0.20 -1.59 0.22", "Ga 1.53 0.00 2.11", "O 1.78 1.59 0.70", "O 1.77 -1.59 0.70"], "next_state_found": {"method": "HSE06", "higher_by_eV": {"HSE06": 0.25}, "net_spin_μB": 0, "structure": "One F lies on a 3-fold site of O, with 3 Ga at 1.90 to 2.28 Å. One N lies on a 4-fold site of O, with 4 Ga at 1.86 to 2.01 Å. Those two atoms are 2.97 Å apart."}}], "search": {"charges_tried": [-2, -1, 0, 1, 2, 3, 4, 5, 6], "r2SCAN_relaxations_in_the_small_cell": 614, "r2SCAN_relaxations_in_the_main_cell": 54, "HSE06_relaxations": 25}, "host_crystal": {"lattice": "relaxed in r²SCAN", "primitive_cell_Å": ["0.0000 3.0389 0.0000", "-1.3883 0.0000 5.6397", "6.1273 -1.5195 0.0024"], "atoms_Å": ["Ga 0.7000 0.0000 1.6630", "Ga 4.0390 1.5195 3.9792", "Ga 3.9246 0.0000 1.0480", "Ga 0.8144 1.5195 4.5941", "O 1.1667 0.0000 3.4363", "O 3.5723 1.5195 2.2059", "O 2.0360 0.0000 0.3591", "O 2.7030 1.5195 5.2830", "O 5.0319 0.0000 4.2674", "O -0.2929 1.5195 1.3748"], "static_permittivity_in_r2SCAN_xx_yy_zz": [10.2, 10.4, 12.2], "supercells": {"small": {"atoms": 80, "nearest_image_Å": 9.5}, "main": {"atoms": 170, "nearest_image_Å": 12.6, "matrix": [[-2, -2, -1], [-4, 1, 0], [1, -1, -2]], "k_point": [0.23, -0.188, -0.083]}, "large": {"atoms": 340, "nearest_image_Å": 16.3}}}, "notes_on_the_results": {"notes_with_values_in_HSE06_unless_they_name_another_method": ["F_O–N_O(+4) fits a point charge poorly, so its correction may be off by 0.2 eV, by a rough estimate.", "F_O–N_O(+5) has a state in which atoms of the host have joined or left their sites, which isn't counted, whether the host or a guest holds the further holes. It would lie under the less positive charges for a Fermi level below 0.67 eV.", "F_O–N_O(+6) has a state in which atoms of the host have joined or left their sites, which isn't counted, whether the host or a guest holds the further holes. It would lie under the less positive charges for a Fermi level below 0.77 eV.", "N_O(+3) has another spin within 0.1 eV, so its spin is undecided.", "N_O(+5) has a state in which atoms of the host have joined or left their sites, which isn't counted, whether the host or a guest holds the further holes. It would lie under the less positive charges for a Fermi level below 1.03 eV.", "In HSE06 the host traps a hole by itself, 0.24 eV from the band's edge, so a further one that a defect holds no more than 0.05 eV deeper isn't counted."]}, "run_times": ["search of many r²SCAN relaxations, four at a time, in the small cell, 12 runs (80 atoms): 960 to 2,005 s each on 16 vCPUs (AMD EPYC).", "r²SCAN relaxation, in the main cell, 57 runs: 52 to 520 s each on 8 vCPUs (AMD EPYC, Intel Xeon).", "HSE06 band edges, in the primitive cell (10 atoms): 16 s on 32 vCPUs (AMD EPYC).", "r²SCAN band edges, in the primitive cell, 2 runs (10 atoms): 4 to 44 s each on 32 vCPUs (AMD EPYC).", "HSE06 relaxation, in the main cell, 26 runs: 6 to 23 s each on one H100.", "r²SCAN relaxation, in the large cell: 58 s on 32 vCPUs (AMD EPYC).", "r²SCAN relaxation, in the large cell, 4 runs: 6 to 13 s each on one H100.", "PBE0 relaxation, in the main cell, 5 runs: 6 to 10 s each on one H100.", "PBE0 band edges, in the primitive cell (10 atoms): 13 s on 32 vCPUs (AMD EPYC)."]}